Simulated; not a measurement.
{"fragment": "SiH2Cl2", "formula": "SiH2Cl2", "covered_by": "Ta*, 27 in the cell, or 17.7 a nm²", "face": "TaSi₂(10-12)", "about": "Part of a network of reactions for the thermal atomic layer deposition of TaSi2 on itself. The slab was cut from the crystal at rev-vdW-DF2's lattice (a = 4.800, c = 6.586 Å), and is 7.6 Å thick, with its lowest 52% of atoms held and Si outermost. In rev-vdW-DF2 it had the lowest surface energy of 24 endings of 6 low-index faces that aren't polar, each in its smallest cell, at chemical potentials midway between those of the film's equilibria with its two neighbouring solids. In rev-vdW-DF2's tests of this slab with Cl, CO and an adatom, a finer k-mesh than the energies' moved an energy of adsorption by up to 0.009 eV (0.6%), a wider cell (where the site was the same) by 0.01 eV (0.7%), and more held layers by 0.06 eV (3.8%), where the percentages are of those energies' mean size.", "method": "Plane-wave PAW DFT in our DFT code. rev-vdW-DF2 made the structures and vibrations, from starts that learned potentials proposed, and r²SCAN+rVV10, optB88-vdW and RPBE are single points on those structures. optB88-vdW is close kin to rev-vdW-DF2, so their agreement shows little. RPBE has no dispersion, so it binds large fragments too weakly, to the slab and to each other. A star marks what is adsorbed. Energies are electronic, with no zero-point energy unless they say so. PET-MAD ran with D3 dispersion. The slab is Ta27Si60, with its lowest 45 atoms held, in a cell of 1.53 nm² by 27.5 Å, with a dipole correction. Its k-mesh is 2×2 shifted for structures and 3×3 shifted for energies, which are extrapolated from a Gaussian smearing of 0.2 eV. Each energy had a search for lower electronic states. rev-vdW-DF2's also tested for a magnet, and the other methods have spin only where it found one. In a bond or a structure the slab's atoms are marked (s) and the layer's (l), and z is from the slab's highest atom under the layer alone. Atoms count as bonded within 1.22 times the sum of their covalent radii plus 0.1 Å, and hollows of different stacking aren't told apart. Wavenumbers are with the slab held still, so by the reduced mass the stretch of a bond to one of its atoms is too low, by up to about half where that atom is much the lighter. The layer is held still too, so the stretch of a heavy atom's bond to one of its light atoms can be several times too low. The layer serves as the surface. Its atoms stay near their places in the lowest arrangement found in which all touch the slab, and none of the slab's moves by over about 1.8 Å. Each energy is taken against that layer alone. Whatever the equation names is added to the whole layer. Whether such a layer would form, or last at a process's temperature, isn't tested here.", "the_layer_alone_in_rev-vdW-DF2": {"copies_by_their_bonds": {"Ta to 1 Si": 9, "Ta to 3 Si and 1 Ta": 4, "Ta to 3 Si and 2 Ta": 3, "Ta to 2 Si and 1 Ta": 3, "Ta to 4 Si and 3 Ta": 3, "Ta to 5 Si and 2 Ta": 3, "Ta to 2 Si": 2}, "contacts_of_bonding_length_between_copies": {"Ta–Ta": 88}, "it_rebuilds_the_face": "It moves atoms of the slab by up to about 1.7 Å."}, "known_errors": ["Against 9 binding energies of H, O and small molecules on Ru, Rh and Ir, derived from measurements, the mean absolute error was 0.33 eV (29% of the mean size) in rev-vdW-DF2, 0.49 (43%) in r²SCAN+rVV10, 0.33 (29%) in optB88-vdW and 0.29 (25%) in RPBE. In rev-vdW-DF2, all of them were too strong. RPBE's error is mostly that of NH₃ and two alkanes, which it binds too weakly or not at all. In rev-vdW-DF2, 7 differences between them of over 0.2 eV (0.61 on average) were 25% off, and 100% had the right sign. So rev-vdW-DF2 missed our pass mark (0.2 eV and 25%, with differences under 50% off and 85% right in sign). Trends between faces are barely tested. No measured case had a halogen, a precursor or a large ligand, or was on Mo or a compound.", "That check is of clean faces. Among spectators only two values were checked, water's binding among O on Ru and CO's barrier to burning among O on Rh (with 0.44 of a layer, against the measured 0.5), and the mean absolute error was 0.18 eV (20% of the mean size) in rev-vdW-DF2, 0.33 (37%) in r²SCAN+rVV10, 0.18 (21%) in optB88-vdW and 0.27 (30%) in RPBE. These are too few for a pass.", "A lower arrangement may exist. A fragment that is no step's reactant has seldom had such a start.", "Of 161 random states and tops on covered faces, a search twice as long from another seed found one lower by over 0.1 eV for 29 (18%), by 1.12 eV at most, and only a higher one for 25. It found one for 1 of the 2 that had none.", "In 14 random cases with no spin in the narrower cells, VASP's r²SCAN+rVV10 gave the saddles' heights over their two ends within 0.008 eV of this program's on average (1.0% of their mean size), and 0.04 eV at worst."], "search": "The learned potential PET-MAD relaxed 112 starts, and then 64 changes to the lowest. The starts brought the free molecule down onto the layer, so a lower form may lie behind a barrier. Another learned potential relaxed the lowest again, with more starts. DFT relaxed 5 of the proposed structures.", "reaction": "SiH2Cl2(g) → SiH2Cl2*", "its_energy_eV": {"covered": {"r²SCAN+rVV10": -3.91, "optB88-vdW": -3.46, "RPBE": -2.78, "signs": "agree"}}, "in_rev-vdW-DF2": {"bonded": "Cl to 1 Ta (×2); Si to 4 Ta; H to 1 Ta (×2)", "bonds_to_the_slab_Å": {"Cl1–Ta(l)": [2.58], "Si2–Ta(l)": [2.49, 2.55, 2.81, 2.87], "H3–Ta(l)": [1.99], "H4–Ta(l)": [1.95], "Cl5–Ta(l)": [2.55]}, "own_bonds_Å": {"Cl1–Si2": 2.26, "Si2–H3": 1.65, "Si2–H4": 1.66, "Si2–Cl5": 2.32}, "bader_charge_e": -1.31, "bader_charges_e": {"Cl1": -0.69, "Si2": 1.23, "H3": -0.59, "H4": -0.59, "Cl5": -0.68}, "work_function_eV": {"the_layer_alone": 4.36, "with_it": 4.42}, "wavenumbers_cm-1": "86 95 97 110 176 234 270 299 359 656 719 1082 1161 1398 1421", "structure_Å": "Cl1 0.00 0.00 4.82; Si2 1.55 1.25 3.75; H3 2.69 0.12 4.10; H4 0.40 2.43 3.58; Cl5 2.83 2.84 4.86; Ta(l) 0.11 -0.80 2.36; Ta(l) 3.38 2.87 2.37; Ta(l) 0.70 2.43 1.65; Ta(l) 2.90 -0.08 2.14"}, "notes": ["So that value says nothing of the layer's effect, and isn't given."], "doubts": ["Some of these results are doubtful; see the notes after them."], "notes_on_the_results": {"doubts": ["SiH2Cl2* moves an atom of the slab or the layer by 0.79 Å, so it doesn't simply lie on the face as that was cut.", "In rev-vdW-DF2 3 of 5 starts of SiH2Cl2* didn't stay as they were. The lowest of those became SiH* + 2 Cl* + H*, 2.40 eV below the given state, which may be short-lived.", "On PET-MAD 95 of 112 starts of SiH2Cl2* broke up, so it may split as it lands. Its state is only the lowest that stayed whole."]}, "run_times": ["a search for a fragment's layers with the learned potential PET-MAD (117 atoms): 2,686 s on 16 vCPUs (AMD EPYC).", "anneals by molecular dynamics, and relaxations with a learned potential, and not DFT (114 atoms): 105 s on one shared H100.", "relaxations with a learned potential, and not DFT, 2 runs (114 to 119 atoms): 2 to 16 s each on one shared H100.", "rev-vdW-DF2 relaxation of a slab in our DFT code, 10 runs (114 to 119 atoms): 230 to 1,354 s each on 16 vCPUs (AMD EPYC, Intel Xeon).", "rev-vdW-DF2 single point on a slab in our DFT code, with a search for lower electronic states, 2 runs (114 atoms): 65 to 702 s each on 16 vCPUs (AMD EPYC).", "a search for a fragment's poses with the learned potential PET-MAD (119 atoms): 1,281 s on 16 vCPUs (AMD EPYC).", "a run of our DFT code that needed more memory, 2 runs (114 to 119 atoms): 266 to 621 s each on 16 vCPUs (AMD EPYC, Intel Xeon).", "rev-vdW-DF2 single point on a slab in our DFT code, with a search for lower electronic states, 2 runs (114 to 119 atoms): 350 to 368 s each on 32 vCPUs (AMD EPYC).", "r²SCAN+rVV10 single point on a slab in our DFT code, with a search for lower electronic states, 2 runs (114 to 119 atoms): 786 to 1,151 s each on 16 vCPUs (Intel Xeon).", "optB88-vdW single point on a slab in our DFT code, with a search for lower electronic states, 2 runs (114 to 119 atoms): 154 to 466 s each on 16 vCPUs (AMD EPYC, Intel Xeon).", "RPBE single point on a slab in our DFT code, with a search for lower electronic states, 2 runs (114 to 119 atoms): 128 to 189 s each on 16 vCPUs (AMD EPYC).", "rev-vdW-DF2 force constants of an adsorbate by finite differences in our DFT code (119 atoms): 2,541 s on 16 vCPUs (Intel Xeon)."]}